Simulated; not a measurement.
{"formula": "Cr2TeO6", "space_group": "P4_2/mnm", "property": "magnetic ordering temperature, exchange couplings and magnons", "method": {"name": "r²SCAN linear response, with a classical Monte Carlo", "program": "The DFT code and UppASD 6.0.2"}, "notes": ["The spins are turned slightly, with all the electrons free to relax, and the energy is mapped on E = −Σ J e·e over pairs of unit vectors, so a positive J favours parallel spins.", "The magnons are from linear spin-wave theory without anisotropy.", "The response leaves out the U with which the crystal was relaxed.", "The Curie–Weiss temperature is much rougher than an ordering temperature, and can have the wrong sign where couplings compete.", "A coupling's neighbours are the number of such pairs that an atom of its first site has, on average.", "With the same couplings, quantum spins S would have mean-field and Curie–Weiss temperatures (S + 1)/S times as large as these classical ones.", "The values leave out spin–orbit coupling.", "The remaining notes are on the crystal's structure and ground state.", "In our tests on oxides, the gap in r²SCAN with a U missed measured ones by 0.5 eV on average, and was about as often too wide as too narrow.", "r²SCAN+U can choose the wrong magnetic order, or give one to a crystal that really has none."], "values": {"neel_temperature_K": 77, "mean_field_temperature_K": 123, "curie_weiss_temperature_K": -153, "model_keeps_the_order": true, "magnon_bandwidth_meV": 23, "fastest_magnon_speed_km_per_s": 8.6, "slowest_magnon_speed_km_per_s": 5.5, "mean_spins_with_what_they_induce_μB": {"Cr": 2.93}, "chief_couplings": [{"pair": "Cr–Cr", "distance_Å": 2.98, "neighbours": 1, "spins": "opposed", "J_meV": -12.7}, {"pair": "Cr–Cr", "distance_Å": 3.57, "neighbours": 4, "spins": "opposed", "J_meV": -5.3}, {"pair": "Cr–Cr", "distance_Å": 4.56, "neighbours": 4, "spins": "parallel", "J_meV": -0.7}, {"pair": "Cr–Cr", "distance_Å": 5.45, "neighbours": 4, "spins": "opposed", "J_meV": -0.27}, {"pair": "Cr–Cr", "distance_Å": 5.55, "neighbours": 4, "spins": "parallel", "J_meV": -0.14}, {"pair": "Cr–Cr", "distance_Å": 5.55, "neighbours": 4, "spins": "parallel", "J_meV": 0.06}, {"pair": "Cr–Cr", "distance_Å": 6.05, "neighbours": 1, "spins": "opposed", "J_meV": -0.7}]}, "structure": {"cell": {"a": 4.561, "c": 9.028}, "sites": [["Cr", "4e", 0, 0, 0.335], ["Te", "2a", 0, 0, 0], ["O", "4f", 0.3001, 0.3001, 0], ["O", "8j", 0.3075, 0.3075, 0.3366]], "relaxed_in": "r²SCAN+U (U = 1 eV on Cr)", "starting_structure": "a measured one from the Crystallography Open Database"}, "measured": ["The measured magnetic order is antiferromagnetic, at 4 K, by neutron diffraction, on a powder (Zhu et al., arXiv:1409.1243, 2014).", "The measured Néel temperature is about 93 K (quoted by Zhu et al., arXiv:1409.1243, 2014).", "A real order can be non-collinear, or repeat over a longer distance than any of the few arrangements that are calculated."], "ground_state": {"method": "r²SCAN+U", "program": "dft", "energy_above_hull_meV_per_atom": 0, "magnetic_order": "antiferromagnetic"}, "notes_on_the_results": {"notes": ["In this calculation it is an insulator.", "All of one atom's couplings add up to: Cr +31.9 meV. In such a sum each counts as positive where it favours this order. The model fades them out between 7 and 14 Å, and each sum is of the faded ones, though the chief couplings are given whole. In the model, parallel spins lie 36 meV per spin above this order, with the structure held.", "In the model this order is stable against every small turn, so no spiral, canting or other order lies lower.", "The response is on a k-mesh of 128 points, with a smearing of 0.05 eV.", "For Cr, Mn, Fe and Ni, r²SCAN's couplings are usually too strong (judging by Alaei et al., arXiv:2504.15764). Classical spins order too low, which partly hides that in the temperature."]}, "run_times": {"this_property": ["r²SCAN single point (18 atoms, 72 k-points, spin-polarised, light settings): 15 s on 4 vCPUs (AMD EPYC).", "r²SCAN single point with exchange couplings (18 atoms, 128 k-points, spin-polarised): 20 min on 16 vCPUs (Intel Xeon).", "UppASD, classical Heisenberg Monte Carlo temperature scan with the model's ground state and spin waves (4 spins and 498 couplings per cell, supercells of some thousands of spins): 2.3 min on 2 vCPUs (AMD EPYC).", "Together these used 5.4 vCPU-hours."]}}